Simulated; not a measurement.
{"formula": "NiMn2O4", "space_group": "Imma", "property": "electric field gradients and quadrupole couplings", "method": {"name": "r²SCAN+U (U = 2.4 eV on Ni and 1.7 eV on Mn)", "program": "our DFT code", "known_error": "In our tests on 74 crystals, none a known magnet or with a U, 83 quadrupole couplings lay typically 10% from the measured ones, but small ones can be far off, and in four salts with nearly degenerate d orbitals Fe's Mössbauer splittings were mostly 1.6 to 3 times too large."}, "notes": ["The gradients are for atoms at rest. Vzz is the tensor's principal value of largest size. A coupling is the size of eQVzz/h, for the isotope's tabulated quadrupole moment Q (Stone, IAEA, INDC(NDS)-0833, 2021). A site's number counts its element's sites in the structure's order.", "The gradient at Ni is less sure than the known error says. In our repeats of gradients over 0.3 × 10²¹ V/m² that passed our other checks, our DFT code's and VASP's sizes differed by over a quarter at 17 of 48 sites of Ni and 12 of 44 of Ir, against 4% of all others.", "The gradients are those of the magnetic state, whose order, uneven filling of the orbitals or slight distortion can give a site a gradient or an asymmetry that the structure's symmetry forbids. Where it makes a site's atoms differ, the largest is given. An NQR line leaves out the hyperfine field of that order, which would split it.", "The remaining notes are on the crystal's structure and ground state.", "In our tests on oxides, the gap in r²SCAN with a U missed measured ones by 0.5 eV on average, and was about as often too wide as too narrow.", "r²SCAN+U can choose the wrong magnetic order, or give one to a crystal that really has none."], "caution": "Some of these results are doubtful; see the notes after them.", "values": {"sites": {"Ni": {"Vzz_1e21_V_per_m2": 5.2, "asymmetry": 0.07, "isotope": "61Ni", "quadrupole_coupling_size_MHz": 20.4, "highest_NQR_line_MHz": 10.2}, "Mn1": {"Vzz_1e21_V_per_m2": -4.56, "asymmetry": 0.44, "Vzz_axis": "along c (towards a neighbouring O)", "isotope": "55Mn", "quadrupole_coupling_size_MHz": 36.4, "highest_NQR_line_MHz": 10.5}, "Mn2": {"Vzz_1e21_V_per_m2": 0.88, "asymmetry": 0.9, "Vzz_axis": "along b", "isotope": "55Mn", "quadrupole_coupling_size_MHz": 7.01, "highest_NQR_line_MHz": 1.88}, "O1": {"Vzz_1e21_V_per_m2": -5.87, "asymmetry": 0.15, "isotope": "17O", "quadrupole_coupling_size_MHz": 3.63, "highest_NQR_line_MHz": 1.09}, "O2": {"Vzz_1e21_V_per_m2": 5.09, "asymmetry": 0.05, "isotope": "17O", "quadrupole_coupling_size_MHz": 3.15, "highest_NQR_line_MHz": 0.945}}}, "structure": {"cell": {"a": 5.885, "b": 5.921, "c": 8.516}, "sites": [["Ni", "4a", 0, 0, 0], ["Mn", "4c", 0.25, 0.25, 0.25], ["Mn", "4e", 0, 0.25, 0.6149], ["O", "8h", 0, 0.0324, 0.2468], ["O", "8i", 0.2329, 0.25, 0.027]], "relaxed_in": "r²SCAN+U (U = 2.4 eV on Ni and 1.7 eV on Mn)", "starting_structure": "a calculated one from the Materials Project"}, "ground_state": {"method": "r²SCAN+U", "program": "our DFT code", "energy_above_hull_meV_per_atom": 17, "magnetic_order": "ferrimagnetic"}, "notes_on_the_results": {"notes": ["By Löwdin's projections, Mn1's d orbitals hold 4.96 electrons, and dxy + dx²−y² − (dxz + dyz)/2 − dz² is −0.05, with z along the axis of Vzz; Mn2's d orbitals hold 5.20 electrons, and dxy + dx²−y² − (dxz + dyz)/2 − dz² is −0.01, with z along the axis of Vzz. These counts move charge from anions to cations, so they compare only between sites with like neighbours, and to about 0.03 electron. A positive imbalance makes Vzz more positive, but uneven p orbitals, which aren't counted, often outweigh it.", "Where the asymmetry is near 1, Vzz's sign and axis say little.", "The remaining notes are on the crystal's structure and ground state.", "The crystal lies 17 meV per atom above another structure of this formula, one built by analogy with a form of NiAl₂O₄, in space group P4_122."]}, "run_times": {"this_property": ["Our DFT code, r²SCAN+U single point with electric field gradients (14 atoms, 245 k-points, spin-polarised): 50 s on 4 vCPUs (AMD EPYC).", "Our DFT code, r²SCAN+U single point (14 atoms, 245 k-points, spin-polarised): 42 s on 4 vCPUs (AMD EPYC).", "Together these used 6.1 vCPU-minutes."]}}